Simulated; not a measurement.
{"formula": "KEuPO4", "space_group": "Pnma", "property": "orbital make-up of the electronic states", "method": {"name": "r²SCAN, with Löwdin's projections of the states", "program": "our DFT code", "known_error": "In our tests on 61 crystals, our DFT code and VASP agreed within 0.05 eV on a centre and 1 point on a share nine times in ten, but another choice of orbitals often changes a share by 10 to 60% of itself, and typically moves a centre by 0.1 eV, or by 0.3 for an early metal's d and 0.7 for a metal's p."}, "notes": ["Our DFT code projects the states on free atoms' orbitals, made orthogonal by Löwdin's method, and our own script averages over energy, so counts and shares are approximate.", "A shell's centre is the mean energy of the middle 80% of its filled states, over all its element's atoms, and its marks are the means around their 10% and 90% points. Its count includes its share of the bonds, so a formally empty shell has one too.", "What a shell has below the lowest energy that is counted, as in the 2s bands of N, O and F, is left out, so its count can be short.", "Energies are from the valence-band top, and states are counted down to −12 eV, or −17 for K 3p. A shell may have gaps between its marks, so its centre is a mean and needn't be a level. Weight in a distant band can pull a mark far out, and the centre too.", "The shares of the highest filled and the lowest empty state are means over any states that are degenerate with them. Those within 0.3 eV can differ, since a flatter band nearby can outweigh that state.", "The d shell of Eu is wide enough to take in part of the neighbours' states, so its weight in the filled states can be too high.", "These states are calculated without spin–orbit coupling, which would split Eu 4f.", "The remaining notes are on the crystal's structure and ground state.", "r²SCAN can make the volume of a compound of divalent Eu 5% too small.", "r²SCAN puts europium's filled 4f states too high, so the real gap may be much wider than r²SCAN's.", "r²SCAN can choose the wrong magnetic order, or give one to a crystal that really has none."], "caution": "Some of these results are doubtful; see the notes after them.", "structure": {"cell": {"a": 7.335, "b": 5.539, "c": 9.638}, "sites": [["K", "4c", 0.1564, 0.25, 0.0845], ["Eu", "4c", -0.0024, 0.25, 0.6954], ["P", "4c", 0.2274, 0.25, 0.4167], ["O", "4c", 0.0175, 0.25, 0.4236], ["O", "4c", 0.306, 0.25, 0.5661], ["O", "8d", 0.2078, 0.5212, 0.8393]], "relaxed_in": "r²SCAN", "starting_structure": "a calculated one from the Materials Project"}, "values": {"filled_shells": {"K 3p": {"electrons_per_atom": 5.9, "centre_eV": -15.91, "lower_mark_eV": -16.0, "upper_mark_eV": -15.8}, "Eu 5d": {"electrons_per_atom": 0.8, "centre_eV": -7.27, "lower_mark_eV": -9.9, "upper_mark_eV": -4.9}, "Eu 4f": {"electrons_per_atom": 7.0, "centre_eV": -0.09, "lower_mark_eV": -0.2, "upper_mark_eV": 0.0}, "P 3p": {"electrons_per_atom": 1.1, "centre_eV": -9.18, "lower_mark_eV": -9.5, "upper_mark_eV": -8.1}, "O 2p": {"electrons_per_atom": 5.0, "centre_eV": -6.83, "lower_mark_eV": -9.7, "upper_mark_eV": -5.0}}, "shares_within_0.3_eV_of_the_valence_band_top_percent": {"Eu 4f": 99, "O 2p": 1}, "shares_within_0.3_eV_of_the_conduction_band_bottom_percent": {"Eu 5d": 21, "O 2p": 2, "P 3p": 1, "Eu 4f": 1, "the rest": 75}, "shares_of_the_highest_filled_state_percent": {"Eu 4f": 98, "O 2p": 1}, "shares_of_the_lowest_empty_state_percent": {"Eu 5d": 17, "Eu 4f": 1, "P 3p": 1, "the rest": 80}, "other_spins_edge_below_the_valence_band_top_eV": 4.64, "other_spins_edge_above_the_conduction_band_bottom_eV": 0.35, "top_and_bottom_have_opposite_spins": false}, "ground_state": {"method": "r²SCAN", "program": "our DFT code", "energy_above_hull_meV_per_atom": 0, "magnetic_order": "ferromagnetic", "kind_of_order_is_decided_in_this_method": false}, "notes_on_the_results": {"notes": ["The highest energy at which K 3p holds most of the states is −15.80 eV, and the next band begins 3.85 eV above that.", "The rest of the states lies in shells that aren't named, such as most elements' outer s, or in no orbital, as between the atoms. At the conduction-band bottom it is so large that the named shells are a poor description. Most metals' empty p shells aren't projected on, so their neighbours' counts and shares take in part of that weight.", "The remaining notes are on the crystal's structure and ground state.", "Going by its formulas, the lowest mixture of competing phases holds more trivalent Eu than the crystal does. r²SCAN binds that ion too weakly, and so puts the crystal too low against that mixture.", "The magnetic order is undecided, since the lowest states are too close to rank with confidence.", "The gap depends on the order: in r²SCAN and on the same k-points, another state, with opposed spins and no net moment, has a gap that is 0.17 eV wider."]}, "run_times": {"this_property": ["Our DFT code, r²SCAN single point with density of states (28 atoms, 60 k-points, 480-point k-mesh for the density of states, spin-polarised): 2.1 min on 16 vCPUs (AMD EPYC)."]}}